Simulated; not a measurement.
{"formula": "Tb2Cr2C3", "space_group": "C2/m", "property": "phonon-limited electrical resistivity", "method": {"name": "An attempt at harmonic phonons and their coupling to each spin's electrons by linear response in PBEsol, without spin–orbit coupling", "program": "our DFT code", "known_error": "It leaves out magnons and disorder of the spins, and in our tests it gave 0.24 to 0.79 times the measured resistivities of seven magnets that are ordered at 300 K, and Fe's current a polarisation of 21%, against 77% measured in a film (arXiv:2412.20531), but no crystal in those tests has 4f moments."}, "notes": ["It's in PBEsol since we don't run r²SCAN's linear response on magnets.", "The remaining notes are on the crystal's structure and ground state.", "Tb is calculated as trivalent, with its 4f electrons held in the core, so their moment and levels are left out. Its PAW file is pslibrary's, regenerated with an added f projector that was set by agreement with VASP.", "r²SCAN can give a metal moments that are too large, or that the real one lacks, and can choose the wrong order."], "values": {"resistivity_300K_microohm_cm": null}, "structure": {"cell": {"a": 10.386, "b": 3.405, "c": 5.572, "beta": 105.56}, "sites": [["Tb", "4i", 0.3951, 0, 0.6824], ["Cr", "4i", 0.1567, 0, 0.8916], ["C", "2a", 0, 0, 0], ["C", "4i", 0.2881, 0, 0.2266]], "relaxed_in": "r²SCAN", "starting_structure": "a calculated one from the Materials Project"}, "measured": ["The measured Néel temperature of its Tb atoms is 49 K, by neutron diffraction, on a powder (Reehuis et al., Journal of Magnetism and Magnetic Materials, 2002). The calculation holds the 4f electrons of Tb in the core, and so leaves out their moments."], "ground_state": {"method": "r²SCAN", "program": "our DFT code", "energy_above_hull_meV_per_atom": 0, "magnetic_order_without_4f_moments": "antiferromagnetic"}, "notes_on_the_results": {"notes": ["No value is given. PBEsol loses its moments, so the response would be of another state than the ground state's. Either state may be the real one."]}, "run_times": {"this_property": ["Our DFT code, PBEsol single point (14 atoms, 60 k-points, spin-polarised): 14 s on 4 vCPUs (Intel Xeon).", "Our DFT code, PBEsol single point, 2 runs (14 atoms, 486 k-points): 20 s (spin-polarised) and 22 s on 16 vCPUs (Intel Xeon).", "Our DFT code, PBEsol relaxation (14 atoms, 210 k-points, 8 steps): 24 s on 16 vCPUs (AMD EPYC).", "Together these used 19 vCPU-minutes."]}}